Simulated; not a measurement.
{"formula": "MgZn7Se8", "space_group": "F-43m", "property": "point defect", "of": {"defect": "Zn on Se's site", "site": ["Se", "16e", 0.6251, 0.6251, 0.6251]}, "method": {"name": "DD-RSH-CAM supercell at one k-point, with the atoms relaxed from where r²SCAN left them after a search in PBEsol, and corrected for its size, with r²SCAN's changes of energy in a larger supercell of 128 atoms", "program": "VASP 6.6.1, with our DFT code for the band gap and the permittivities, and pydefect 0.10.1 for the correction", "known_error": "This sort of defect wasn't checked systematically, but donors' levels deeper than 0.1 eV were 0.4 eV from measured ones on average, and anion vacancies' 0.2 eV; those tests had no larger supercell and no relaxation in the hybrid."}, "notes": ["Only the nearest neighbours are listed, so longer bonds may be left out. An element's sites are numbered in the order in which the structure lists them.", "The remaining notes are on the crystal's structure and ground state.", "The gap in r²SCAN is typically 20 to 30% too narrow, by our tests."], "caution": "Some of these results are doubtful; see the notes after them.", "values": {"host_band_gap_eV": 3.17, "stable_charges": [2, 1, 0, -1], "transition_levels": [{"charges": "+2/+1", "above_valence_band_eV": 2.0, "below_conduction_band_eV": 1.16}, {"charges": "+1/0", "above_valence_band_eV": 2.23, "below_conduction_band_eV": 0.94}, {"charges": "0/-1", "above_valence_band_eV": 2.88, "below_conduction_band_eV": 0.28}], "capture_of_a_carrier": {"charge_before": 1, "captures": "hole", "zero_phonon_line_eV": 2.0, "relaxation_energy_eV": 0.78, "mean_phonon_energy_meV": 16, "huang_rhys_factor": 48.5, "classical_barrier_to_nonradiative_capture_eV": 0.48, "emission_peak_if_radiative_eV": 1.23, "emission_width_at_300_K_eV": 0.48}}, "structure": {"cell": {"a": 11.402}, "sites": [["Mg", "4a", 0, 0, 0], ["Zn", "4b", 0.5, 0.5, 0.5], ["Zn", "24g", 0, 0.25, 0.25], ["Se", "16e", 0.128, 0.128, 0.128], ["Se", "16e", 0.6251, 0.6251, 0.6251]], "relaxed_in": "r²SCAN", "starting_structure": "an ordered model of a disordered alloy, made by putting other elements into a structure from the Materials Project or the Crystallography Open Database and relaxing it with the learned potential PET-OMat"}, "ground_state": {"method": "r²SCAN", "program": "our DFT code", "energy_above_hull_meV_per_atom": 9, "magnetic_order": "none"}, "notes_on_the_results": {"notes": ["Charges from +2 to −4 were calculated, in a supercell of 64 atoms whose images lie 11.4 Å apart. There, at one mean-value k-point, away from Γ, VASP relaxed 60 defect structures with PBEsol, and then, with r²SCAN, the best at each charge that the defect held. A relaxation stops, often at its first step in the second functional, once it is predicted to gain under 4 meV more in the first or 8 meV in the second, and that gain is counted. One that runs out of steps may have up to 50 meV left. The size correction (after Kumagai and Oba) uses a static permittivity of 9.1. Each of two sites of Se had its own search through the charges. The numbers here are for the site Se2, on which the defect costs least in r²SCAN, to within 0.05 eV, at a charge of 0.", "VASP then relaxed the perfect cell and seven of the defect's structures in DD-RSH-CAM, on the same lattice. The perfect cell's atoms moved by up to 0.01 Å, which gained 0.02 eV, and the defect's structures were given the same moves beforehand. The valence-band top is the perfect cell's highest level, moved by r²SCAN's step from its k-point to the true top, and the gap of 3.2 eV is DD-RSH-CAM's by our DFT code. DD-RSH-CAM's share of exact exchange falls from 100% at short range to 16% at long range, which is the inverse of the crystal's electronic permittivity, and is half way between at 0.4 Å.", "With r²SCAN, VASP also relaxed the states that are stable or nearly so in a larger supercell, of 128 atoms whose images lie 16.1 Å apart, and corrected them likewise. That changed their energies by +0.12 eV at +2, +0.08 eV at +1, +0.01 eV at 0, +0.11 eV at −1 and +0.23 eV at −2. DD-RSH-CAM wasn't run in that cell, and its energies at those charges are given the same changes.", "As the Fermi level rises through the gap, the defect's charge goes from +2 to +1, then 0, then −1. (+2/+1) lies 2.00 eV above the valence-band top and 1.16 eV below the conduction-band bottom. (+1/0) lies 2.23 eV above the valence-band top and 0.94 eV below the conduction-band bottom. (0/−1) lies 2.88 eV above the valence-band top and 0.28 eV below the conduction-band bottom.", "Counting from the valence-band top, the study from r²SCAN's energies, in HSE06's gap of 2.5 eV, has (+2/+1) at 1.33 eV; (+1/0) at 1.59 eV; (0/−1) at 2.19 eV. That puts (+2/+1) 1.16 eV, (+1/0) 0.90 eV and (0/−1) 0.30 eV below HSE06's conduction-band bottom.", "At a charge of −1, with one unpaired electron and 65% of the atoms' spin on three Zn, it has 4 Zn at 2.37 to 2.55 Å, where Se had 4 Zn at 2.47 Å, and lies 0.4 Å off the site, and one Zn atom has moved 1.0 Å off its site. At a charge of 0, it has 4 Zn at 2.41 to 2.72 Å, where Se had 4 Zn at 2.47 Å, and lies 0.3 Å off the site. At a charge of +1, with one unpaired electron and 54% of the atoms' spin on two Zn, it has 3 Zn at 2.50 to 2.65 Å, where Se had 4 Zn at 2.47 Å (of which 1 Zn is now 3.24 Å away). At a charge of +2, it has 3 Zn at 2.84 Å and 3 Se at 3.43 Å, where Se had 4 Zn at 2.47 Å (of which 1 Zn is now 3.80 Å away), and lies 0.8 Å off the site.", "The defect's own relaxation in DD-RSH-CAM gained 0.29 eV at +2, 0.13 eV at +1, 0.28 eV at 0, 0.23 eV at −1, 0.23 eV at −2, 0.20 eV at −3 and 0.28 eV at −4.", "At a charge of +1 the defect can capture a hole from the valence-band top, which frees 2.00 eV. The atoms then move, by 9.6 amu^½ Å in mass-weighted distance, and give 0.78 eV to phonons, so the emission peaks at 1.23 eV. Of that relaxation, 0.09 eV is the correction for the cell's size, mostly for the ions' polarisation beyond it. The motion and its forces are only those within the cell. By the forces that set off that motion, the phonons' mean energy is 16 meV, and so the Huang–Rhys factor is 48. That makes the band 0.26 eV wide at half its height in the cold, and 0.48 eV at 300 K. The two states' parabolas cross 0.48 eV up, which is the classical barrier to capture without light. Any error in DD-RSH-CAM's gap passes into these energies. Stiff modes rule the phonons' mean energy, so the Huang–Rhys factor is a lower bound. This hybrid's light wasn't checked against measurement.", "The levels on the other site are only for information, and are from r²SCAN's energies in the first supercell, counted from HSE06's valence-band top. On Se1 it costs 0.17 eV more in mid-gap, and has (+2/+1) at 1.33 eV; (+1/0) at 1.62 eV; (0/−1) at 2.25 eV.", "The charge +1 is stable by only 0.11 eV, which is within this method's error, so it may not be stable at all."]}, "run_times": {"this_property": ["Our DFT code, r²SCAN DFPT permittivity and Born charges with their ground state (16 atoms, 4×4×4 k-mesh, further k-points of its own for the field's response): 29 s on 16 vCPUs (AMD EPYC).", "Our DFT code, RPA@r²SCAN dielectric matrix at one q-point with its ground state (16 atoms, 1 k-point, 1,546 empty bands, 150 eV screening cutoff): 25 s on 16 vCPUs (AMD EPYC).", "Our DFT code, DD-RSH-CAM single point (16 atoms, 3×3×3 k-mesh): 38 s on 16 vCPUs (AMD EPYC).", "Our DFT code, DD-RSH-CAM's screened stand-in single point with band energies (16 atoms, 3×3×3 k-mesh, bands at 1 k-point): 72 s on 16 vCPUs (AMD EPYC).", "Our DFT code, r²SCAN single point (16 atoms, 3×3×3 k-mesh): 11 s on 4 vCPUs (AMD EPYC).", "Our DFT code, HSE06 single point with band energies (16 atoms, 3×3×3 k-mesh, bands at 1 k-point): 47 s on 16 vCPUs (AMD EPYC).", "Our DFT code, r²SCAN single point with band energies (16 atoms, 4×4×4 k-mesh, bands at 4 k-points): 15 s on 4 vCPUs (AMD EPYC).", "Our DFT code, r²SCAN DFPT Γ-point phonons, permittivity and Born charges with their ground state (16 atoms, 4×4×4 k-mesh, further k-points of its own for the field's response): 81 s on 16 vCPUs (AMD EPYC).", "pydefect, finite-size charge corrections, 69 runs: 1 to 3 s each on 4 vCPUs (AMD EPYC), summing to 2.8 min.", "Its runs, timed or not, include those on the perfect crystal, and the semilocal search for the defect's structures."]}}